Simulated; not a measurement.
{"formula": "Sc5HfSb6", "space_group": "C2/m", "property": "plasma frequency and Fermi velocity", "method": {"name": "r²SCAN+rVV10", "program": "The DFT code and BoltzTraP2 26.3.1", "known_error": "In our tests on 28 metals, its plasma frequencies missed the measured ones by 13% in the median and were mostly too high, most of all in the magnets Fe and FeSn, at 1.7 and 2.6 times the measured."}, "notes": ["BoltzTraP2 interpolated the bands from 595 irreducible k-points. The sums over the Fermi surface are at 300 K, without spin–orbit coupling. The plasma frequency is Drude's, unscreened. All electrons are taken to have one mean free path λ, which isn't calculated. Correlations that make electrons heavier are left out."], "values": {"plasma_frequency_eV": 3.29, "rms_fermi_velocity_1e5_m_per_s": 6.59, "resistivity_times_mean_free_path_1e-16_ohm_m2": 30.4, "lowest_plasma_frequency_eV": 3.24, "highest_plasma_frequency_eV": 3.34, "resistivity_times_mean_free_path_along_best_axis_1e-16_ohm_m2": 29.3, "resistivity_times_mean_free_path_along_worst_axis_1e-16_ohm_m2": 31.4}, "structure": {"cell": {"a": 7.156, "b": 12.382, "c": 7.15, "beta": 109.51}, "sites": [["Sc", "2a", 0, 0, 0], ["Sc", "4g", 0, 0.3323, 0], ["Sc", "4h", 0, 0.1662, 0.5], ["Hf", "2d", 0, 0.5, 0.5], ["Sb", "4i", 0.2521, 0, 0.7497], ["Sb", "8j", 0.2486, 0.3342, 0.7487]], "relaxed_in": "r²SCAN+rVV10", "starting_structure": "a calculated one from the Alexandria database"}, "ground_state": {"method": "r²SCAN+rVV10", "program": "dft", "energy_above_hull_meV_per_atom": 11, "magnetic_order": "none"}, "notes_on_the_results": {"notes": ["The plasma frequency is 3.34 eV along a, 3.30 normal to the ab plane and 3.24 along b, with a root mean square of 3.29. On their own k-mesh, these sums have 0.24 states per eV and atom at the Fermi level.", "The resistivity times λ is 29.3 × 10⁻¹⁶ Ω m² at 2° from a, 30.7 at 2° from the normal to the ab plane and 31.4 along b, with a harmonic mean of 30.4."]}, "run_times": {"this_property": ["r²SCAN+rVV10 single point with band energies, 5 runs (12 atoms, 180 k-points): from 16 s (bands at 88 k-points) to 38 s (bands at 595 k-points) on 16 vCPUs (AMD EPYC), summing to 2.4 min.", "BoltzTraP2, band interpolation and Boltzmann transport, 3 runs (12 atoms, 6 bands): from 5 s (88 irreducible k-points) to 6 s (595 irreducible k-points) on 4 vCPUs (AMD EPYC), summing to 17 s.", "Together these used 39 vCPU-minutes."]}}